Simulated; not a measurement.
{"formula": "LiMnO4", "space_group": "Cmcm", "property": "effective masses", "method": {"name": "r²SCAN without spin–orbit coupling or phonons, as the bare bands' conductivity masses, averaged over each edge's carriers at 300 K", "program": "The DFT code and BoltzTraP2 26.3.1", "known_error": "We have no test on the edges of a gap that may lie between d levels, whose masses depend strongly on the functional."}, "notes": ["A carrier's mass is the harmonic mean over directions.", "The distance to the next band is the least at one k-point, among the states within 0.1 eV of the edge.", "Coordinates of k are in the reciprocal axes of the conventional cell.", "The remaining notes are on the crystal's structure and ground state.", "The gap in r²SCAN is typically 20 to 30% too narrow, by our tests."], "structure": {"cell": {"a": 5.464, "b": 8.282, "c": 6.301}, "sites": [["Li", "4a", 0, 0, 0], ["Mn", "4c", 0, 0.3581, 0.25], ["O", "8f", 0, 0.2484, 0.0447], ["O", "8g", 0.2409, 0.4702, 0.25]], "relaxed_in": "r²SCAN", "starting_structure": "a measured one from the Crystallography Open Database"}, "values": {"electron_mass_mₑ": 1.7, "electron_masses_by_direction_mₑ": {"along c": 1.4, "along b": 1.5, "along a": 2.5}, "electron_density_of_states_mass_mₑ": 1.7, "effective_density_of_conduction_states_at_300_K_per_cm3": 5.3e+19, "conduction_bottom_at": "zone-boundary point k = (0, 1, 0)", "distance_to_the_next_conduction_band_eV": 0.35, "hole_mass_mₑ": 2.6, "hole_masses_by_direction_mₑ": {"along a": 1.4, "along b": 2.9, "along c": 8.8}, "hole_density_of_states_mass_mₑ": 3.4, "effective_density_of_valence_states_at_300_K_per_cm3": 1.6e+20, "valence_top_at": "Γ", "distance_to_the_next_valence_band_eV": 0.0}, "ground_state": {"method": "r²SCAN", "program": "dft", "energy_above_hull_meV_per_atom": 146, "magnetic_order": "none"}, "run_times": {"this_property": ["r²SCAN single point with band energies (12 atoms, 60 k-points, bands at 69 k-points): 13 s on 4 vCPUs (AMD EPYC).", "r²SCAN single point with band energies, 4 runs (12 atoms, 60 k-points): from 8 s (bands at 218 k-points) to 12 s (bands at 320 k-points) on 16 vCPUs (AMD EPYC), summing to 37 s.", "BoltzTraP2, band interpolation and Boltzmann transport (12 atoms, 8 bands, 520 irreducible k-points): 8 s on 4 vCPUs (Intel Xeon).", "Together these used 11 vCPU-minutes."]}}